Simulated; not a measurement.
{"title": "On α-AlF₃(11-20), one Al atom takes 2 PMe₃", "sort": "ligand addition", "process": "A model of a step in thermal atomic layer etching. Materials and reagents are varied systematically, so this pair needn't be a known or workable etch.", "surface": "α-AlF₃(11-20). The reacting atom is one of the top Al atoms, chosen for its low coordination. It starts with 5 F as neighbours, of which 1 F is terminal.", "notation": "Each energy is that of its equation's right side less the left, so it's negative where energy is released. What isn't in square brackets is a gas. PMe₃ is trimethylphosphine.", "series": [{"series": "On fluorides and fluorinated surfaces, a metal atom takes 2 PMe₃", "what_changes": "the surface", "here": "α-AlF₃(11-20)"}, {"series": "On surfaces of AlF₃, a metal atom takes 2 PMe₃", "what_changes": "the face or the site", "here": "α-AlF₃(11-20)"}, {"series": "On α-AlF₃(11-20), one Al atom takes 2 of a neutral base", "what_changes": "the ligand", "here": "PMe₃"}, {"series": "On α-AlF₃(11-20), one Al atom takes one PMe₃ after another", "what_changes": "their number", "here": 2}], "method": {"slab": "The slab was cut from the crystal, at r²SCAN+rVV10's lattice, as a stoichiometric and nonpolar one whose ending the learned potential PET-MAD chose. Both its sides were relaxed in r²SCAN+rVV10 before its lowest atoms were held. For this record DFT relaxed all but the 20 held atoms of the slab's 128 (Al₃₂F₉₆), in a periodic cell of 11.85 by 12.49 Å at 69° (1.39 nm²) that is 30 Å high.", "dft": "Plane-wave PAW DFT in our DFT code, with a cutoff of 570 eV (around which the plane waves fade out), the Γ point alone, Gaussian smearing of 0.02 eV and a dipole correction. Each gas is one molecule in a box, at the same cutoff. Structures were converged on r²SCAN+rVV10's own forces, to 0.03 eV/Å unless a doubt says otherwise, by our optimiser, in which a learned potential only chooses the next point. Each energy is then a single point with a search for lower electronic states, magnetic ones included. The values in HSE06-D3(BJ), rev-vdW-DF2, RPBE and ωB97M-V are such single points on r²SCAN+rVV10's structures, and not those methods' own minima or saddles. RPBE has no dispersion term, so can put a state that dispersion binds, as it does a large adsorbed molecule, far too high.", "search": "Each changed surface was searched with the potential PET-MAD-S 1.6, learned from r²SCAN without spin, with D3(BJ) added, in 144 to 672 relaxations from random starts, short hot dynamics, ligands placed anew and hops of anions. Only forms in which every ligand is whole and bonded to the reacting atom, and no other metal atom has moved by over 1.6 Å, were counted. Those counts include a deeper search, from new starts and with more moves of anions, for the surface with 2 PMe₃ on its Al atom and the surface without its Al atom and 3 F. The vacancy was also searched without the limit on moves. Molecules' shapes and spins were searched with the learned potential OrbMol-v2. DFT relaxed the lowest one or few of each, and its own lowest is given. A lower form may exist.", "crystal": "The bulk crystal is AlF₃ in the space group R-3c, relaxed in r²SCAN+rVV10, with a 5×5×5 mesh of k-points."}, "known_errors": ["This sort of step hasn't been checked against measurements on surfaces.", "A search with twice the effort and another seed led DFT to a form of one of the changed surfaces over 0.1 eV lower in 11 of 46 repeated cases (by up to 1.33 eV). Those repeats were made without any deeper search. On halides, slabs with 1.5 to 2.1 times the atoms changed 12 cases' energies by 0.076 eV on average (2.1% of their mean size), and by at most 0.22. VASP, on the same structures and where it found the same total moments, changed 26 cases' energies by 0.035 eV on average (1.3% of their mean size), and by at most 0.18. A finer k-mesh changed 24 cases' energies by 0.007 eV on average (0.2% of their mean size), and by at most 0.08.", "With two or more ligands on the atom, one search alone can miss a far lower form. ", "Molecules and crystals passed our check of the changes between like cases, against measured or tabulated enthalpies, which include the vibrations that these energies lack. r²SCAN+rVV10's mean errors, with their shares of the enthalpies' mean size, were 0.17 eV (5%) for 19 sublimations of halides, 0.10 eV (9%) for 13 gaseous dimers and adducts, 0.31 eV (33%) for 9 gas reactions that each exchange two to four F for Cl (half of it from InF₃ alone) and 0.33 eV (35%) for 4 reactions that form gaseous acetylacetonates. In the first two groups its values mostly lie above the enthalpies. On r²SCAN+rVV10's structures the four shares were 4, 8, 50 and 52% in HSE06-D3(BJ); 11, 10, 39 and 46% in rev-vdW-DF2; 43, 42, 41 and 53% in RPBE; 4, 5, 35 and 24% in ωB97M-V.", "Energies are electronic ones, extrapolated to no smearing, with no zero-point, thermal or entropy terms and no spin–orbit coupling. They hold for this slab and coverage, and the slab's size wasn't varied for this case.", "These are differences between minima. No barrier was calculated, nor any decomposition of the ligands, and each gas is the one written molecule, though some would condense or form larger ones."], "values": [{"quantity": "energy to take up the last ligand", "definition": "[the surface with 1 PMe₃ on its Al atom] + PMe₃ → [the surface with 2 PMe₃ on its Al atom]", "eV": {"r²SCAN+rVV10": -0.21, "HSE06-D3(BJ)": -0.14, "rev-vdW-DF2": 0.13, "RPBE": 1.76, "ωB97M-V": -0.15}, "agreement": "The 4 methods with dispersion disagree on the sign, and span 0.34 eV, or 162% of r²SCAN+rVV10's value. RPBE, without dispersion, has the opposite sign to r²SCAN+rVV10."}, {"quantity": "energy for the atom to leave with its ligands", "definition": "[the surface with 2 PMe₃ on its Al atom] → [the surface without its Al atom and 3 F] + AlF₃(PMe₃)₂", "eV": {"r²SCAN+rVV10": 3.96, "HSE06-D3(BJ)": 3.54, "rev-vdW-DF2": 2.89, "RPBE": -0.39, "ωB97M-V": 3.78}, "agreement": "The 4 methods with dispersion agree on the sign, and span 1.07 eV, or 27% of r²SCAN+rVV10's value. RPBE, without dispersion, has the opposite sign to r²SCAN+rVV10."}, {"quantity": "energy for the atom to leave as its plain halide", "definition": "[the starting surface] → [the surface without its Al atom and 3 F] + AlF₃", "eV": {"r²SCAN+rVV10": 4.28, "HSE06-D3(BJ)": 3.91, "rev-vdW-DF2": 3.52, "RPBE": 2.24, "ωB97M-V": 4.06}, "agreement": "The 4 methods with dispersion agree on the sign, and span 0.76 eV, or 18% of r²SCAN+rVV10's value. RPBE, without dispersion, has the same sign as r²SCAN+rVV10."}, {"quantity": "energy of the whole removal from this site", "definition": "[the starting surface] + 2 PMe₃ → [the surface without its Al atom and 3 F] + AlF₃(PMe₃)₂", "eV": {"r²SCAN+rVV10": 1.95, "HSE06-D3(BJ)": 1.61, "rev-vdW-DF2": 1.46, "RPBE": 0.63, "ωB97M-V": 1.94}, "agreement": "The 4 methods with dispersion agree on the sign, and span 0.49 eV, or 25% of r²SCAN+rVV10's value. RPBE, without dispersion, has the same sign as r²SCAN+rVV10."}, {"quantity": "energy of the vacancy's healing", "definition": "[the surface without its Al atom and 3 F] → [the surface without its Al atom and 3 F, with its other metal atoms free to change sites]", "eV": {"HSE06-D3(BJ)": -0.85, "rev-vdW-DF2": -0.84, "RPBE": -0.67, "ωB97M-V": -0.92}}, {"quantity": "energy of the whole removal from the bulk crystal", "definition": "[one Al atom's share of the bulk crystal] + 2 PMe₃ → AlF₃(PMe₃)₂", "eV": {"r²SCAN+rVV10": 1.1, "HSE06-D3(BJ)": 0.84, "rev-vdW-DF2": 0.77, "RPBE": 0.21, "ωB97M-V": 1.14}, "agreement": "The 4 methods with dispersion agree on the sign, and span 0.37 eV, or 34% of r²SCAN+rVV10's value. RPBE, without dispersion, has the same sign as r²SCAN+rVV10."}], "notes": ["In the search for the surface with 2 PMe₃ on its Al atom, the learned potential met a form 1.30 eV below its own lowest, in which a ligand was no longer bonded to the reacting atom, and which DFT didn't calculate. That form was passed over, so the state may be metastable.", "The energies of leaving and removal are to the vacancy at the atom's own site. Adding the energy of healing gives them once its neighbours have moved."], "states": {"about": "All of these are r²SCAN+rVV10's, unless a key names another method. An atom's number is its place in the cell, and a bonded neighbour is any atom within about 1.3 times the sum of the covalent radii. A slab's gap and edges are those of the whole thin slab at its k-points, surface states and underside included, so they aren't the material's own. Where a molecule has no bound empty level, its LUMO is a state of its box. The dipole is the whole cell's, and is positive where its positive end is on top. Numbers differ from state to state. Positions are those of the reacting atom, its ligands and their bonded neighbours, or of the atoms around a vacancy, with the vacuum along +z.", "each": [{"state": "the starting surface", "formula": "Al₃₂F₉₆", "bonded_neighbours_Å": {"Al32": "F117 1.64, F90 1.76, F87 1.79, F86 1.81, F102 1.83"}, "bonds_that_tie_it_to_the_surface_Å": {"Al32": [1.76, 1.79, 1.81, 1.83]}, "bader_charges_e": {"Al32": 2.65}, "gap_eV": {"r²SCAN+rVV10": 7.12, "HSE06-D3(BJ)": 8.54}, "band_edges_from_the_vacuum_eV": {"r²SCAN+rVV10": {"highest_filled": -10.54, "lowest_empty": -3.43}, "HSE06-D3(BJ)": {"highest_filled": -11.74, "lowest_empty": -3.2}}, "dipole_e_Å": 0.0, "positions_Å": "Al32 2.21 5.83 14.37; F86 1.20 7.26 14.83; F87 0.74 5.15 13.60; F90 2.78 6.72 12.96; F102 3.07 4.34 13.75; F117 3.17 5.92 15.69"}, {"state": "the surface with 1 PMe₃ on its Al atom", "formula": "Al₃₂PC₃H₉F₉₆", "other_starts_relaxed_by_dft_lie_higher_by_eV": [0.11, 0.33], "bonded_neighbours_Å": {"Al32": "F117 1.69, F102 1.85, F86 1.86, F90 1.88, F87 1.90, P129 2.49"}, "bonds_that_tie_it_to_the_surface_Å": {"Al32": [1.85, 1.86, 1.88, 1.9]}, "ligands'_bonds_to_metal_atoms_Å": ["PMe₃: P129–Al32 2.49"], "rise_from_its_starting_place_Å": 0.2, "bader_charges_e": {"Al32": 2.6, "P129": 1.55, "sum over the ligands": 0.13}, "gap_eV": {"r²SCAN+rVV10": 5.17, "HSE06-D3(BJ)": 6.01}, "dipole_e_Å": 0.92}, {"state": "the surface with 2 PMe₃ on its Al atom", "formula": "Al₃₂P₂C₆H₁₈F₉₆", "other_starts_relaxed_by_dft_lie_higher_by_eV": [0.11, 0.17], "bonded_neighbours_Å": {"Al32": "F102 1.77, F86 1.84, F87 1.86, F90 1.88, P142 2.49, P129 2.52"}, "bonds_that_tie_it_to_the_surface_Å": {"Al32": [1.77, 1.84, 1.86, 1.88]}, "ligands'_bonds_to_metal_atoms_Å": ["PMe₃: P129–Al32 2.52", "PMe₃: P142–Al32 2.49"], "rise_from_its_starting_place_Å": 0.37, "bader_charges_e": {"Al32": 2.56, "P129": 1.53, "P142": 1.54, "sum over the ligands": 0.24}, "gap_eV": {"r²SCAN+rVV10": 5.12, "HSE06-D3(BJ)": 5.93}, "band_edges_from_the_vacuum_eV": {"r²SCAN+rVV10": {"highest_filled": -6.5, "lowest_empty": -1.39}, "HSE06-D3(BJ)": {"highest_filled": -7.04, "lowest_empty": -1.11}}, "dipole_e_Å": 1.6, "positions_Å": "Al32 2.09 5.82 14.74; F86 1.25 7.45 14.93; F87 0.74 5.27 13.58; F90 2.85 6.68 13.25; F102 2.97 4.37 14.24; P129 3.85 6.45 16.42; C130 4.03 5.64 18.05; C131 3.77 8.23 16.81; C132 5.52 6.14 15.82; H133 4.90 6.09 18.53; H134 4.23 4.58 17.86; H135 3.18 5.74 18.71; H136 2.91 8.43 17.44; H137 4.68 8.56 17.32; H138 3.65 8.82 15.90; H139 5.52 6.12 14.74; H140 6.21 6.88 16.22; H141 5.81 5.15 16.17; P142 0.73 5.31 16.76; C143 0.76 6.64 18.02; C144 -1.00 5.49 16.32; C145 0.95 3.74 17.65; H146 -0.04 6.42 18.73; H147 0.51 7.58 17.52; H148 1.69 6.76 18.56; H149 -1.66 4.94 16.99; H150 -1.14 5.14 15.31; H151 -1.24 6.55 16.35; H152 0.68 2.93 16.98; H153 2.00 3.61 17.92; H154 0.32 3.72 18.53"}, {"state": "PMe₃", "formula": "PC₃H₉", "bader_charges_e": {"P1": 1.6}}, {"state": "the surface without its Al atom and 3 F", "formula": "Al₃₁F₉₃", "other_starts_relaxed_by_dft_lie_higher_by_eV": [0.06, 0.1, 0.26, 0.53], "bonded_neighbours_Å": {"F113": "Al21 1.68", "F85": "Al16 1.67", "Al21": "F113 1.68, F88 1.82, F90 1.83, F87 1.83, F101 1.85, F89 1.87", "Al30": "F112 1.61, F73 1.71, F83 1.71, F108 1.75", "Al24": "F116 1.61, F106 1.71, F98 1.71, F104 1.71"}, "gap_eV": {"r²SCAN+rVV10": 6.67, "HSE06-D3(BJ)": 8.06}, "dipole_e_Å": 0.44, "positions_Å": "Al21 15.94 7.26 12.10; Al24 15.96 2.72 14.42; Al30 12.26 8.63 14.19; F85 12.39 5.20 13.55; F113 14.55 6.82 12.94"}, {"state": "AlF₃(PMe₃)₂", "formula": "AlP₂C₆H₁₈F₃", "bonded_neighbours_Å": {"Al1": "F4 1.70, F2 1.70, F3 1.70, P18 2.50, P5 2.50"}, "bader_charges_e": {"Al1": 2.56, "F2": -0.9, "F3": -0.9, "F4": -0.9, "P5": 1.63, "P18": 1.63}, "homo_lumo_gap_eV": {"r²SCAN+rVV10": 5.67, "HSE06-D3(BJ)": 6.0}, "positions_Å": "Al1 9.02 11.01 8.83; F2 8.91 10.65 7.18; F3 7.63 11.41 9.71; F4 10.53 10.97 9.60; P5 9.35 13.42 8.27; C6 9.51 14.52 9.71; C7 10.83 13.79 7.28; C8 7.99 14.16 7.31; H9 10.37 14.20 10.31; H10 8.62 14.43 10.33; H11 9.64 15.57 9.42; H12 10.92 14.85 7.06; H13 11.71 13.45 7.82; H14 10.78 13.23 6.34; H15 7.88 13.60 6.38; H16 8.17 15.21 7.09; H17 7.07 14.06 7.88; P18 8.68 8.60 9.38; C19 8.72 8.22 11.16; C20 7.09 7.91 8.82; C21 9.92 7.48 8.67; H22 7.94 8.79 11.66; H23 8.57 7.16 11.36; H24 9.68 8.53 11.57; H25 7.02 8.02 7.74; H26 6.28 8.49 9.27; H27 6.99 6.86 9.09; H28 9.73 6.43 8.94; H29 9.91 7.58 7.59; H30 10.91 7.77 9.03"}, {"state": "AlF₃", "formula": "AlF₃", "bonded_neighbours_Å": {"Al1": "F4 1.63, F3 1.63, F2 1.63"}, "bader_charges_e": {"Al1": 2.6, "F4": -0.87}}, {"state": "the surface without its Al atom and 3 F, with its other metal atoms free to change sites", "formula": "Al₃₁F₉₃", "other_starts_relaxed_by_dft_lie_higher_by_eV": [0.0, 0.1], "bonded_neighbours_Å": {"F88": "Al30 1.76, Al21 1.79", "F85": "Al16 1.80, Al30 1.84", "Al30": "F113 1.63, F88 1.76, F73 1.78, F85 1.84, F83 1.87", "F100": "Al24 1.64", "Al27": "F111 1.62, F108 1.68, F109 1.72, F107 1.72"}, "gap_eV": {"r²SCAN+rVV10": 6.77, "HSE06-D3(BJ)": 8.18}, "dipole_e_Å": 0.13}]}, "run_times": ["r²SCAN+rVV10 relaxation in our DFT code, with the learned potential PET-MAD choosing the steps, 15 runs (124 to 154 atoms): 43 to 197 s each on 16 vCPUs (AMD EPYC, Intel Xeon).", "r²SCAN+rVV10 single point in our DFT code, with a search for lower electronic states, 15 runs (124 to 154 atoms): 50 to 117 s each on 16 vCPUs (AMD EPYC, Intel Xeon, Intel Xeon 6975P-C).", "search for low forms with the learned potential PET-MAD and D3(BJ), 7 runs (124 to 154 atoms): 1,479 to 7,317 s each on 16 vCPUs (AMD EPYC, Intel Xeon).", "search for low forms with the learned potential PET-MAD and D3(BJ) (128 atoms): 2,065 s on 32 vCPUs (Intel Xeon).", "rev-vdW-DF2 single point in our DFT code, with a search for lower electronic states, 5 runs (124 to 154 atoms): 34 to 173 s each on 16 vCPUs (AMD EPYC, Intel Xeon).", "RPBE single point in our DFT code, with a search for lower electronic states, 5 runs (124 to 154 atoms): 24 to 78 s each on 16 vCPUs (AMD EPYC, Intel Xeon).", "HSE06-D3(BJ) single point in our DFT code, with a search for lower electronic states, 3 runs (124 to 128 atoms): 11 s each on one H200.", "ωB97M-V single point in our DFT code, with a search for lower electronic states, 3 runs (124 to 128 atoms): 23 to 42 s each on one H200.", "HSE06-D3(BJ) single point in our DFT code, with a search for lower electronic states, 2 runs (141 to 154 atoms): 15 to 16 s each on one H100.", "ωB97M-V single point in our DFT code, with a search for lower electronic states, 2 runs (141 to 154 atoms): 30 to 38 s each on one H100.", "search for a molecule's low forms with the learned potential OrbMol-v2, 3 runs (4 to 30 atoms): 17 to 91 s each on 8 vCPUs (AMD EPYC).", "r²SCAN+rVV10 relaxation of a molecule in our DFT code, with the learned potential OrbMol-v2 choosing the steps, 3 runs (4 to 30 atoms): 13 to 74 s each on 16 vCPUs (AMD EPYC).", "r²SCAN+rVV10 single point of a molecule in our DFT code, with a search for lower electronic states, 2 runs (4 to 13 atoms): 29 to 38 s each on 8 vCPUs (AMD EPYC).", "rev-vdW-DF2 single point of a molecule in our DFT code, with a search for lower electronic states, 2 runs (4 to 13 atoms): 18 to 22 s each on 8 vCPUs (AMD EPYC).", "RPBE single point of a molecule in our DFT code, with a search for lower electronic states, 2 runs (4 to 13 atoms): 10 to 13 s each on 8 vCPUs (AMD EPYC).", "HSE06-D3(BJ) single point of a molecule in our DFT code, with a search for lower electronic states, 2 runs (4 to 13 atoms): 20 to 32 s each on 8 vCPUs (AMD EPYC).", "ωB97M-V single point of a molecule in our DFT code, with a search for lower electronic states, 2 runs (4 to 13 atoms): 63 to 83 s each on 8 vCPUs (AMD EPYC).", "r²SCAN+rVV10 single point of a molecule in our DFT code, with a search for lower electronic states (30 atoms): 71 s on 16 vCPUs (AMD EPYC).", "rev-vdW-DF2 single point of a molecule in our DFT code, with a search for lower electronic states (30 atoms): 56 s on 16 vCPUs (AMD EPYC).", "RPBE single point of a molecule in our DFT code, with a search for lower electronic states (30 atoms): 19 s on 16 vCPUs (AMD EPYC).", "HSE06-D3(BJ) single point of a molecule in our DFT code, with a search for lower electronic states (30 atoms): 12 s on one H200.", "ωB97M-V single point of a molecule in our DFT code, with a search for lower electronic states (30 atoms): 34 s on one H200.", "r²SCAN+rVV10 single point of the bulk crystal in our DFT code, with a search for lower electronic states (8 atoms): 4 s on 16 vCPUs (AMD EPYC).", "rev-vdW-DF2 single point of the bulk crystal in our DFT code, with a search for lower electronic states (8 atoms): 4 s on 16 vCPUs (AMD EPYC).", "RPBE single point of the bulk crystal in our DFT code, with a search for lower electronic states (8 atoms): 3 s on 16 vCPUs (AMD EPYC).", "HSE06-D3(BJ) single point of the bulk crystal in our DFT code, with a search for lower electronic states (8 atoms): 42 s on 16 vCPUs (AMD EPYC).", "ωB97M-V single point of the bulk crystal in our DFT code, with a search for lower electronic states (8 atoms): 23 s on one H200."]}